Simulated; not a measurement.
{"formula": "Fe2RhPt6", "space_group": "C2/m", "property": "plasma frequency and Fermi velocity", "method": {"name": "r²SCAN", "program": "The DFT code and BoltzTraP2 26.3.1", "known_error": "In our tests on 28 metals, its plasma frequencies missed the measured ones by 13% in the median and were mostly too high, most of all in the magnets Fe and FeSn, at 1.7 and 2.6 times the measured."}, "notes": ["The sums over the Fermi surface are at 300 K, without spin–orbit coupling. The plasma frequency is Drude's, unscreened. All electrons are taken to have one mean free path λ, which isn't calculated. Correlations that make electrons heavier are left out.", "These are the figures of the magnetic order that is given, and can change much with that order.", "The remaining notes are on the crystal's structure and ground state.", "r²SCAN puts the magnetic metals Cr, Fe and Co too low in energy beside many of their compounds, so one that has been made can seem unstable, most of all where that element is among its competing phases.", "r²SCAN can give a metal moments that are too large, or that the real one lacks, and can choose the wrong order."], "caution": "Some of these results are doubtful; see the notes after them.", "structure": {"cell": {"a": 8.729, "b": 3.884, "c": 8.224, "beta": 109.68}, "sites": [["Fe", "4i", 0.3375, 0, 0.4395], ["Rh", "2a", 0, 0, 0], ["Pt", "4i", 0.013, 0, 0.3427], ["Pt", "4i", 0.322, 0, 0.7614], ["Pt", "4i", 0.3351, 0, 0.1127]], "relaxed_in": "r²SCAN", "starting_structure": "a calculated one from the Alexandria database"}, "values": {"plasma_frequency_eV": 4.16, "rms_fermi_velocity_1e5_m_per_s": 3.64, "resistivity_times_mean_free_path_1e-16_ohm_m2": 12.4, "lowest_plasma_frequency_eV": 3.85, "highest_plasma_frequency_eV": 4.41, "resistivity_times_mean_free_path_along_best_axis_1e-16_ohm_m2": 10.6, "resistivity_times_mean_free_path_along_worst_axis_1e-16_ohm_m2": 15.1, "spin_polarisation_of_current_percent": 43}, "ground_state": {"method": "r²SCAN", "program": "dft", "energy_above_hull_meV_per_atom": 64, "magnetic_order": "ferromagnetic"}, "notes_on_the_results": {"notes": ["The plasma frequency is 4.41 eV along b, 4.19 at 9° from [101] and 3.85 at 6° from [10−1], with a root mean square of 4.16.", "The resistivity times λ is 10.6 × 10⁻¹⁶ Ω m² along b, 12.3 at 8° from the normal to the bc plane and 15.1 at 8° from c, with a harmonic mean of 12.4.", "The mean plasma frequency is 3.51 eV for the majority spin and 2.22 eV for the minority spin, which add in squares. In these sums the two spins have 0.32 and 0.40 states per eV and atom, with root-mean-square velocities of 4.61 and 2.61 × 10⁵ m/s. With one relaxation time, the current's spin polarisation is 43%, in favour of the majority spin.", "A check of the slopes at some points suggests that the interpolation makes the plasma frequency about 5% too low."]}, "run_times": {"this_property": ["r²SCAN single point with band energies, 41 runs (9 atoms, 960 k-points, spin-polarised): from 30 s (bands at 320 k-points) to 89 s (bands at 428 k-points) on 16 vCPUs, summing to 37 min.", "BoltzTraP2, band interpolation and Boltzmann transport, 3 runs (9 atoms, 16 bands): from 8 s (164 irreducible k-points) to 13 s (1,214 irreducible k-points) on 4 vCPUs (AMD EPYC), summing to 31 s.", "BoltzTraP2, band interpolation and Boltzmann transport, 2 runs (9 atoms, 16 bands): 33 s (3,494 irreducible k-points) and 4.4 min (9,419 irreducible k-points) on 32 vCPUs.", "Together these used 13 vCPU-hours."]}}